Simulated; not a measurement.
{"formula": "NdScO3", "space_group": "Pnma", "property": "the gap in a hybrid that is tuned to an exact condition in this crystal", "method": {"name": "an optimally tuned hybrid, starting from the crystal as relaxed in r²SCAN", "program": "Our DFT code; Quantum ESPRESSO 7.5 and the patched development version 8.0dev_s227 for the tuning; Wannier90 4.0.3", "run_in": "an optimally tuned hybrid", "in_general": "It is a PBE-based variant of Wing et al.'s hybrid (arXiv:2012.03278). Exact exchange has a share 1/ε∞ at long range. At short range it is tuned until removing an electron from a valence Wannier function costs its level's depth. Elements beyond Ni bring spin–orbit coupling. On 16 simple solids' measured cells, ours missed measured gaps by 0.13 eV on average, 0.4 at worst, allowing for omitted zero-point motion. Quantum ESPRESSO gives the energies, Wannier90 the function, pydefect the images' term and our DFT code the bands. Our own scripts find the share and the function's level and spread, and take spin–orbit coupling and off-mesh edges from a simpler hybrid.", "caveats": ["With r²SCAN's permittivity in place of a hybrid's, this version's gaps lay 0.1 eV under the published method's on average in 16 solids, and 0.3 eV under at most.", "Our PAW files hold the 4f electrons of Nd in the core, as those of a trivalent ion, so its 4f moments and levels are left out unless a method treats that shell by name."]}, "notes": ["The crystal as relaxed in r²SCAN was calculated, with no atom moved, in a hybrid based on PBE whose share of exact exchange changes smoothly with the distance between electrons, from one value to another, and is half-way at 1.3 Å. That distance, set by a range parameter of 0.2 per bohr, is held fixed. Quantum ESPRESSO and Wannier90 tuned the share, and our DFT code gave the bands.", "The share at short range was tuned on a Wannier function of the topmost isolated valence bands (9 per formula unit), the one whose mean level was highest in a first trial. Its centre is at O, and its spread is 1.24 Å².", "The 4f electrons of Nd are held in the core, so this is the gap between the other bands, and any 4f level inside it is missed. The hybrid's stated error wasn't measured on such crystals.", "Our DFT code can't include spin–orbit coupling with that core.", "This is the gap of a rigid lattice. Zero-point motion narrows MgO's by 0.5 eV and LiF's by 1.2 (Miglio et al., arXiv:2011.12765; Engel et al., arXiv:2205.04265)."], "values": {"band_gap_by_the_optimally_tuned_hybrid_in_eV": 6.75, "excess_of_the_least_direct_gap_over_the_band_gap_by_the_optimally_tuned_hybrid_in_eV": 0, "tuned_share_of_exact_exchange_at_short_range_in_%": 24.8, "spread_of_the_Wannier_function_that_it's_tuned_on_in_Å²": 1.24}, "structure": {"cell": {"a": 5.8, "b": 8.02, "c": 5.579}, "sites": [["Nd", "4c", 0.0562, 0.25, 0.4844], ["Sc", "4a", 0, 0, 0], ["O", "4c", 0.4602, 0.25, 0.6081], ["O", "8d", 0.2002, 0.5572, 0.6991]], "relaxed_in": "r²SCAN", "starting_structure": "a measured one from the Crystallography Open Database"}, "notes_on_the_results": {"notes": ["At long range the share is 22.1%, the inverse of the electronic permittivity, which by perturbation theory in r²SCAN is 4.53, the mean of the principal values 4.39, 4.57 and 4.62.", "In exact theory, taking an electron out of the highest filled level costs just that level's depth. A solid's bands are too spread out to show whether a hybrid obeys this, so it is asked of the function. In a cell of 40 atoms, with 0.57 eV added for the hole's periodic images, taking the electron out cost 0.03 eV more than the depth at a share of 24%, and 0.17 eV less than the depth at a share of 29%. A straight line through those gives the tuned share, 24.8%. An error of a tenth in the images' term would move that by 1.4 points.", "Band gap in the tuned hybrid, without spin–orbit coupling: 6.75 eV, direct, at Γ."]}, "run_times": {"this_calculation": ["Our DFT code, r²SCAN DFPT permittivity and Born charges with their ground state (20 atoms, 36 k-points, 144-point k-mesh for the field's response in a reduced basis): 1.9 min on 16 vCPUs (AMD EPYC).", "pydefect, image-charge correction: 2 s on 4 vCPUs (AMD EPYC).", "Our DFT code, PBE-based global hybrid single point with band energies (20 atoms, 24 k-points, bands at 6 k-points): 2.2 min on 16 vCPUs (Intel Xeon).", "Our DFT code, range-separated hybrid single point (20 atoms, 24 k-points): 23 s on 16 vCPUs (AMD EPYC)."]}}